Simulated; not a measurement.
{"step": "CH3NH* → CH3N* + H*", "face": "Mo₅Si₃(110)", "about": "Part of a network of reactions for the thermal atomic layer deposition of Mo5Si3 on itself. The slab was cut from the crystal at rev-vdW-DF2's lattice (a = 9.661, c = 4.905 Å), and is 6.8 Å thick, with its lowest 39% of atoms held and Si outermost. In rev-vdW-DF2 it had the lowest surface energy of 18 endings of 3 low-index faces that aren't polar, each in its smallest cell, at chemical potentials midway between those of the film's equilibria with its two neighbouring solids. In rev-vdW-DF2's tests of this slab with Cl, CO and an adatom, a finer k-mesh than the energies' moved an energy of adsorption by up to 0.01 eV (0.7%), a wider cell (where the site was the same) by 0.010 eV (0.5%), and more held layers by 0.11 eV (5.8%), where the percentages are of those energies' mean size.", "method": "Plane-wave PAW DFT in our DFT code. rev-vdW-DF2 made the structures and vibrations, from starts that learned potentials proposed, and r²SCAN+rVV10, optB88-vdW and RPBE are single points on those structures. optB88-vdW is close kin to rev-vdW-DF2, so their agreement shows little, and RPBE has no dispersion, so it binds large fragments too weakly. A star marks what is adsorbed. Each fragment is alone in its cell on a clean face, where a film that grows is crowded and rough. Energies are electronic, with no zero-point energy unless they say so. The slab is Mo30Si24, with its lowest 21 atoms held, in a cell of 1.01 nm² by 22.5 Å, with a dipole correction. Its k-mesh is 2×2 shifted for structures and 3×3 for energies, which are extrapolated from a Gaussian smearing of 0.2 eV. Each energy had a search for lower electronic states. rev-vdW-DF2's also tested for a magnet, and the other methods have spin only where it found one. Wavenumbers are with the slab held still, so by the reduced mass the stretch of a bond to one of its atoms is too low, by up to about half where that atom is much the lighter. Reactants and products are each at their lowest found, and apart, from runs that aren't among those timed here. Atoms count as bonded within 1.22 times the sum of their covalent radii plus 0.1 Å, and hollows of different stacking aren't told apart.", "search": "The learned potential PET-MAD began 18 scans and 40 guesses with the bonds half made, and refined the lowest, which it also tried at 24 other places. Another learned potential climbed from 32 copies of the lowest tops. DFT tried 3 of the lowest paths, and a lower one may exist. Moves between sites and conformers are taken to be faster than the step. One calculator jumped between all these structures, which is the likely cause of any warning on its trajectory's energy.", "known_errors": ["Against 15 barriers of small molecules on Ru, Rh, Ir and NiAl, derived from measurements (three are those of functionals that match molecular beams, one of them RPBE), the mean absolute error was 0.41 eV (46% of the mean size) in rev-vdW-DF2, 0.50 (55%) in r²SCAN+rVV10, 0.35 (39%) in optB88-vdW and 0.16 (18%) in RPBE. On average rev-vdW-DF2 put the 7 from the gas 0.56 eV (77%) too low, the 5 splittings on the surface 0.29 eV (31%) too low and the 3 recombinations 0.28 eV (22%) too high. In rev-vdW-DF2, 29 differences between them of over 0.2 eV (0.87 on average) were 58% off, and 86% had the right sign. So rev-vdW-DF2 missed our pass mark (0.2 eV and 25%, with differences under 50% off and 85% right in sign). RPBE met it. Trends between faces are barely tested. No measured case had a halogen, a precursor or a large ligand, or was on Mo or a silicide.", "A random 162 steps were searched again on PET-MAD alone, about three times as hard and from another seed. In rev-vdW-DF2 its top was over 0.1 eV lower (about 14% of a typical barrier) in 24, and that much higher in 11. Only 10 of the lower ones were converged saddles that lead to the products, and those were at most 0.5 eV lower.", "As a test of the program alone, VASP made r²SCAN+rVV10 single points on the same structures for 1099 steps of smaller fragments without spin. Its barriers differed from our DFT code's by a mean 0.004 eV (0.6% of their mean size), and by at most 0.03."], "outcome": "The top is a saddle that was converged on DFT's forces, with a negative curvature along its mode. DFT relaxations from its two sides gave the structures before and after it. Those could stop at 0.05 eV/Å, so either may be a shelf and no true minimum.", "top_above_the_reactants_eV": {"rev-vdW-DF2": 1.23, "r²SCAN+rVV10": 1.28, "optB88-vdW": 1.32, "RPBE": 1.39, "range": "0.16 eV, 12% of their mean size (0.09 eV without RPBE)"}, "reaction_energy_eV": {"rev-vdW-DF2": -0.35, "r²SCAN+rVV10": -0.37, "optB88-vdW": -0.33, "RPBE": -0.19, "range": "0.18 eV, 58% of their mean size (0.04 eV without RPBE)", "signs": "agree"}, "rates": {"about": "By transition-state theory, at kT/h over the highest in free energy of the top and the two sides, with no tunnelling, diffusion or count of equivalent paths. Where two fragments meet, a constant is per site, and is to be multiplied by both coverages. The adsorbate's atoms vibrate harmonically on a rigid slab, with imaginary modes and those under 50 cm⁻¹ raised to that, which understates the entropy of what is loosely bound.", "°C": [200, 300, 400], "forward": {"rev-vdW-DF2_zero_point_change_to_the_top_eV": -0.18, "rev-vdW-DF2_prefactor_over_the_top_at_300_°C_per_s": "7.8e+12", "log10_rate_constant_per_s": {"rev-vdW-DF2": [1.6, 3.6, 5.0], "r²SCAN+rVV10": [1.0, 3.2, 4.7], "optB88-vdW": [0.7, 2.9, 4.4], "RPBE": [-0.1, 2.2, 3.9], "range": [1.7, 1.4, 1.1], "range_without_RPBE": [0.9, 0.7, 0.6]}}, "backward": {"rev-vdW-DF2_zero_point_change_to_the_top_eV": -0.04, "rev-vdW-DF2_prefactor_over_the_top_at_300_°C_per_s": "1.1e+13", "log10_rate_constant_per_s": {"rev-vdW-DF2": [-3.4, -0.5, 1.5], "r²SCAN+rVV10": [-4.3, -1.2, 1.0], "optB88-vdW": [-4.1, -1.1, 1.1], "RPBE": [-3.4, -0.5, 1.5], "range": [0.9, 0.7, 0.5], "range_without_RPBE": [0.9, 0.7, 0.5]}}}, "in_rev-vdW-DF2": {"apart": {"CH3NH*": "N to 2 Mo", "CH3N*": "N to 2 Mo and 1 Si", "H*": "H to 2 Mo"}, "along_the_path": {"before": {"eV_against_the_top_on_the_structures_mesh": -0.33, "parting_N5–H6_Å": 1.06, "bonded": "N to 2 Mo and 1 Si; H to 1 Mo"}, "top": {"eV_against_the_top_on_the_structures_mesh": 0.0, "parting_N5–H6_Å": 1.41, "bonded": "N to 2 Mo and 1 Si; H to 1 Mo"}, "after": {"eV_against_the_top_on_the_structures_mesh": -0.68, "parting_N5–H6_Å": 2.36, "bonded": "N to 2 Mo and 1 Si; H to 1 Mo and 1 Si"}}, "at_the_top": {"bonds_to_the_slab_Å": {"N5–Si(s)": [1.86], "N5–Mo(s)": [2.2, 2.27], "H6–Mo(s)": [1.82]}, "own_bonds_Å": {"C1–H2": 1.1, "C1–H3": 1.1, "C1–H4": 1.1, "C1–N5": 1.48}, "bader_charge_e": -1.01, "bader_charges_e": {"C1": 0.31, "H2": 0.03, "H3": 0.03, "H4": 0.01, "N5": -1.41, "H6": 0.03}, "work_function_eV": {"clean": 4.92, "with_it": 4.48}, "d_band_centre_of_the_bonded_atoms_when_clean_eV": -0.32, "largest_move_of_a_slab_atom_Å": 0.16, "wavenumbers_cm-1": "1169i 143 164 197 356 405 460 715 1006 1092 1104 1388 1419 1434 1630 2907 2981 3006", "structure_Å": "C1 0.00 0.00 1.77; H2 0.24 1.06 1.93; H3 0.79 -0.62 2.22; H4 -0.96 -0.23 2.26; N5 -0.08 -0.27 0.31; H6 -1.01 -1.33 0.40; Si(s) -1.10 0.74 -0.88; Mo(s) 1.70 -0.07 -0.96; Mo(s) -0.12 -2.15 -0.97"}}, "run_times": ["a search for a fragment's poses with the learned potential PET-MAD (60 atoms): 159 s on 16 vCPUs (AMD EPYC).", "a search for a step's saddles with the learned potential PET-MAD (60 atoms): 767 s on 16 vCPUs (Intel Xeon).", "rev-vdW-DF2 search for a saddle and its ends in our DFT code, with the learned potential PET-MAD choosing the steps (60 atoms): 717 s on 16 vCPUs (AMD EPYC).", "rev-vdW-DF2 relaxation of a slab in our DFT code (54 atoms): 20 s on 16 vCPUs (AMD EPYC).", "rev-vdW-DF2 single point on a slab in our DFT code, with a search for lower electronic states, 3 runs (54 to 60 atoms): 14 to 210 s each on 16 vCPUs (AMD EPYC, Intel Xeon).", "r²SCAN+rVV10 single point on a slab in our DFT code, with a search for lower electronic states, 2 runs (54 to 60 atoms): 105 to 164 s each on 16 vCPUs (Intel Xeon).", "optB88-vdW single point on a slab in our DFT code, with a search for lower electronic states, 2 runs (54 to 60 atoms): 19 to 38 s each on 16 vCPUs (AMD EPYC).", "RPBE single point on a slab in our DFT code, with a search for lower electronic states, 2 runs (54 to 60 atoms): 16 to 17 s each on 16 vCPUs (AMD EPYC).", "searches for saddles and their ends with a learned potential, and not DFT (60 atoms): 21 s on one shared H100.", "rev-vdW-DF2 force constants of an adsorbate by finite differences in our DFT code (60 atoms): 381 s on 16 vCPUs (AMD EPYC)."]}